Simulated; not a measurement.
{"formula": "Ti2MoZn", "space_group": "P4/mmm", "property": "optical response and colour of a metal", "method": {"name": "r²SCAN", "program": "dft", "known_error": "In our tests on 21 metals, its reflectance near 633 nm missed the measured one by 4 percentage points in the median, but by 19 to 28 in copper, TiN and AuAl₂, and in an earlier test by 38 in VN."}, "notes": ["The spectrum is that of independent particles, without local fields or spin–orbit coupling. The free electrons' damping isn't calculated, but taken as 0.1 eV. The transitions between bands are smeared by 0.1 eV, and their lifetimes, which would smooth peaks and dips, are left out.", "A reflectance is a flat surface's at normal incidence, and the colour is that of its mirror reflection in daylight. They and ε are means over polarisations. The film is free-standing and has that mean ε, and the sunlight is AM1.5G. The sphere is far smaller than the wavelength, and a value for a range is a mean over photon energy.", "The lowest plasmon is taken as the first energy at which ε₁ rises through zero with an ε₂ under 2, or under 5 if that zero is sharp. The strongest peak of energy loss can lie far higher. Over 8 eV ε₁ often grazes zero, so the plasmon can be many eV wide, and another zero could have counted. Its energy hasn't been tested against measurement."], "values": {"unscreened_plasma_energy_of_free_electrons_eV": 4.55, "least_unscreened_plasma_energy_over_polarisations_eV": 4.0, "polarisation_of_plasmon_and_onset": "along c", "lowest_plasmon_eV": 15.52, "interband_onset_eV": null, "reflectance_percent": {"450 nm": 58, "550 nm": 59, "633 nm": 58, "650 nm": 58}, "permittivity_at_633_nm": {"ε1": 5.9, "ε2": 31}, "interband_ε2": {"0.5 eV": 76, "0.75 eV": 39, "1 eV": 32, "1.25 eV": 28, "1.5 eV": 26, "2 eV": 31, "3 eV": 22, "5 eV": 8.1}, "colour_CIELAB": {"L*": 81, "a*": -1, "b*": 0, "C*": 1}, "sunlight_absorbed_by_an_opaque_piece_percent": 39, "daylight_through_a_10_nm_film_percent": 14, "width_of_hyperbolic_range_eV": 0.0, "absorption_of_a_small_sphere_in_water_um2_per_um3": {"400 to 700 nm": 9.8, "700 to 1350 nm": 4.5}, "mean_interband_ε2_from_800_to_2500_nm": 36}, "structure": {"cell": {"a": 4.299, "c": 3.329}, "sites": [["Ti", "2e", 0, 0.5, 0.5], ["Mo", "1a", 0, 0, 0], ["Zn", "1c", 0.5, 0.5, 0]], "relaxed_in": "r²SCAN", "starting_structure": "a calculated one from the Open Quantum Materials Database"}, "ground_state": {"method": "r²SCAN", "program": "dft", "energy_above_hull_meV_per_atom": 31, "magnetic_order": "none"}, "notes_on_the_results": {"notes": ["The free electrons' plasma energy is 4.55 eV (4.0 across c and 5.5 along c). The plasmon is given for light polarised along c, where the crystal conducts best. That polarisation's ε₁ first rises through zero at 1.44 eV, but with an ε₂ of 26 that is too damped to count as a plasmon. The lowest zero that is sharp, or has little loss, is the plasmon at 15.52 eV.", "For light polarised along c, the ε₂ of the transitions between bands is already over 1 at 0.3 eV, the lowest energy that is looked at, so no onset is given. A clear window, in which it stays under 1 just above the plasmon, is looked for only where the plasmon lies under 5 eV.", "The absorption of a small sphere of it in water has no strong, clear peak between 0.5 and 5 eV, but rises to 66 μm² per μm³ by 5 eV. The sphere's plasmon needs ε₁ near −3.5 and a small ε₂.", "From 0.98 eV to 1.44 eV, ε₁ is negative for one polarisation and positive for another, and that is the widest of several such stretches. But to count as hyperbolic it has to be larger in size than ε₂ in both, and no such range is 0.05 eV wide. Within that stretch it comes nearest at 1.27 eV, where ε is 6.0 + 29i across c and −5.6 + 27i along c.", "The remaining notes are on the crystal's structure and ground state.", "The crystal lies 31 meV per atom above another structure of this formula, one from OQMD in space group P4/mmm too but with its atoms arranged differently."]}, "run_times": {"this_property": ["r²SCAN single point with independent-particle optics (4 atoms, 882 k-points, 441-point k-mesh for the optics, 61 bands, k·p interpolation between the k-points): 31 s on 4 vCPUs (Intel Xeon)."]}}